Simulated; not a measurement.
{"film": "amorphous In–Al–Zn oxide (In:Al:Zn = 3:1:2)", "defect": "an oxygen vacancy", "series": "Oxygen vacancies in amorphous In–Al–Zn oxide (In:Al:Zn = 3:1:2), from site to site", "method": "Plane-wave PAW DFT in our DFT code, at the one k-point (¼, ¼, ¼) and at the film's own fixed lattice. r²SCAN found the structures, with the middle of a smooth cutoff at 330 eV in the searches and then at 540 eV. HSE06, DD-PBE0 and HISS are single points at those structures, at 510 eV. DD-PBE0 has 1/ε∞ = 0.274 of exact exchange, by the film's calculated ε∞, and HISS is a double range-separated hybrid. An even number of electrons was relaxed without spin, and then tested for a lower magnetic state in r²SCAN, but in the hybrids only at saddles with a narrow gap. \"HSE06, relaxed\" is no single point, but has each structure converged again in HSE06. At each charge DFT relaxed starting structures about the site, and for a full shell that stayed there a learned potential proposed more. The lowest form at the site was taken, which needn't be the lowest in the cell. Where hops were searched, it then settled, step by step, into any lower minimum that it reaches with its electrons kept, either over less than 0.2 eV or, if that minimum is no hop away, by a way no higher than its lowest hop. Values are for the settled form unless they say otherwise. A vacancy lies at that O site of the perfect film which is left over when all O are matched to those by the least movement, so it can move while trapped electrons stay on some of the same metals. An ionised one often settles at another site, and its main level then includes that move. Annealing, which wasn't done, would let an ionised one find lower sites and the glass close up further about it, and so raise its levels. Where no other start held two electrons, some moved metals or an O by 1 to 3 Å to make room for them, and how fast such a form arises is unknown. A formation energy has the Fermi level at the conduction edge, counts O from ½O₂ and H from ½H₂ at rest, and has Kumagai and Oba's correction for a charge's images. A level (q/q′) is the Fermi level at which those charges tie. Levels are counted from the same method's conduction edge in the perfect cell, with its atoms at rest, so a negative one is in the gap and a positive one in the band. That edge is at Γ, from a 2×2×2 mesh. Electrons that spread over more than a quarter of the atoms are the band's, and give no value. Atoms' shares and charges, lengths and harmonic wavenumbers are r²SCAN's. A free energy adds the ideal gas and three modes for each atom that comes or goes, and no other change in the film's vibrations or edges. To see whether the glass itself had relaxed, each full shell's form was undone, with any missing O put back in the best of up to 25 holes. A form one hop away wasn't, and may include such a gain. It's the end of one of the lowest few hops, and others may end lower. A metal counts as bonded to O and to H within 2.65 and 2.45 Å for In, 2.35 and 2.2 Å for Al and 2.5 and 2.25 Å for Zn. A bond to O is broken or made if it passes that by 0.15 Å on both sides. Coordinates are in Å from the O, the vacant site, the H or the middle of two H.", "film's_making": "The film is modelled by 6 cubic and periodic cells of 154 atoms, with no surface and no hydrogen of their own. They're fully oxidised (In at +3, Al at +3, Zn at +2), so no cation dopes them, and they have no carriers. A learned potential cooled each from a melt, at 30 K/ps from 1,900 to 700 K, at no pressure. Its cations began mixed at random, and cells so small can't show whether they would separate. r²SCAN relaxed the cells to zero pressure, though a cube keeps a shear stress, mostly of 1 to 2 GPa, and aged them: it put a vacancy (neutral, and +2) or a proton at each O, or a hydride beside each metal atom, relaxed, undid that and relaxed again, and kept forms that were over 0.04 eV lower with no O–O or metal–metal bond. A wider search can still find lower ones. A sputtered or ALD film isn't made so, and its structure may differ.", "known_errors": "A random sample of defects was repeated, across some tens of amorphous oxides of In or Sn with various other cations. At the same structures, 34 r²SCAN levels differed in VASP by 0.03 eV, and 70 formation energies by 0.05 (root mean squares; 2 and 4% of the gap). From each method's conduction edge, 136 levels lay on average 0.53 eV higher in r²SCAN than in the RPA with G₀W₀'s edge, and 0.38 higher in HSE06 (20 and 14% of G₀W₀'s gap). DD-PBE0's and HISS's differed from the RPA's by 2 and 4% of it (root mean squares), though their gaps are 19 and 23% wider. None of those was a one-electron level, or that of a hydroxyl's own search. The following tests are of the same methods in amorphous In–Ga–Zn oxides, and not in this film. At 34 sites r²SCAN's search was repeated with twice the effort and another seed. Of their 60 forms, 49 kept their energy within 0.05 eV. Seven came out lower, by up to 0.4 eV (about 30% of r²SCAN's gap), and four higher, by up to 0.75. Forms in five compositions were relaxed again in cells eight times as large, in r²SCAN at the lower cutoff and with no new search. Some bare vacancies then gave their electrons to the band, and fell by 0.4 to 1.5 eV (30% of r²SCAN's gap or more), so the small cell can hold forms that a film wouldn't. They were all three neutral ones whose filled level lay within 0.3 eV of the conduction edge, three of 13 from there to 0.7, and seven of nine at +1 within 0.6, but none of 13 deeper forms. With electrons kept at the defect, 39 levels moved by 0.05 eV (root mean square; 4% of that gap), and 81 formation energies by 0.06, but 20 others, in which more than five atoms move over 0.5 Å, by 0.18 (15%). Where the ionised vacancy barely stays at its site, how far it settles depends on the search. ", "lab_check": "Nothing that this method gives for defects in this film has been checked against measurements. Against six measured amorphous oxides with Sn or Mg, HSE06's gaps were on average 31% too narrow, and HISS's and DD-PBE0's 12 and 15% off (root mean squares). What follows is of the same method in oxides of In, Ga and Zn alone. We found no measured thermodynamic level or formation energy of this defect in an amorphous film, so those and their trends with composition are unchecked. In crystalline ZnO, each method makes the vacancy deep, with no stable +1 charge, as is observed. Its filled level's depth there was 32% (1.0 eV) less than its absorption peak's energy in HSE06, which misses our bar of 0.8 eV, and 9 to 11% less in DD-PBE0 and HISS. With no bar set, 53 neutral vacancies' filled levels in amorphous InGaZnO₄ were compared with the mean optical depths of states in two sorts of transistor, which were put down to vacancies only by comparison with DFT. On average HSE06's were 17 and 31% too shallow, DD-PBE0's 36 and 13% too deep, and HISS's within 15%. HSE06's gap of amorphous InGaZnO₄ is 21% under measured ones, and DD-PBE0's and HISS's are 8 to 9% over.", "cell": {"atoms": "In33 Al11 Zn22 O88", "side_Å": 12.46, "film's_density_g/cm³": 5.88}, "site": "cell 4, site 86 (InZn3), an O that was chosen at random, apart from its cell's others, but its defect then led to a lower form of the cell, in which it needn't be a typical one", "that_O_in_the_perfect_film": {"its_metals_(and_how_many_O_each_has)": "Zn at 1.93 Å (3 O), Zn at 1.98 Å (4 O), Zn at 2.00 Å (4 O), In at 2.30 Å (6 O)", "Bader_charge_e": -1.28, "electron's_potential_energy_over_the_mean_at_O_eV": -0.52, "atoms_within_3.5_Å_xyz": "O 0.00 0.00 0.00; Zn 0.63 -0.58 -1.73; Zn -0.57 1.86 0.38; Zn -1.77 -0.91 -0.22; In 2.02 -0.33 1.05; O 2.36 -1.10 -1.09; O -0.58 2.82 -1.37; O -2.56 -0.13 -1.90; O -0.05 2.37 2.20; O 2.60 1.64 1.13; O -2.94 -0.78 1.30; O -2.56 2.06 0.51; O -1.75 -2.77 -0.81; O 2.05 -2.48 1.31; O 1.49 -0.15 3.13"}, "cell's_gap_eV": {"r²SCAN": 1.36, "HSE06": 2.44, "DD-PBE0": 3.37, "HISS": 3.34, "HSE06, relaxed": 2.49}, "calculated_static_permittivity_in_the_correction": 13.8, "charges": [{"charge": "+2", "starting_structures": "30, of which 3 went to another place or bonding", "film's_change": {"furthest_move": "Zn by 1.16 Å", "move_over_0.5_Å": "3 Zn, 3 O and 2 In", "bonds_broken": "2 In–O, 1 Al–O and 2 Zn–O", "bonds_made": "2 In–O and 4 Zn–O"}, "atoms_within_3.5_Å_xyz": "O 1.57 -0.82 -0.68; Zn -2.07 -1.00 -0.33; In 2.20 -0.30 1.27; Zn -0.76 2.62 0.45; Zn 1.37 0.03 -2.41; O -2.58 -0.12 -1.92; O -0.67 2.81 -1.46; O -2.87 -0.74 1.36; O 2.62 1.68 1.20; O -1.70 -2.80 -0.76; O -0.10 2.49 2.27; O -2.66 2.06 0.46; O 1.42 -0.04 3.19", "formation_energy_eV": {"r²SCAN": 3.53, "HSE06": 3.59, "DD-PBE0": 4.39, "HISS": 4.43}, "of_which_the_images'_correction_in_r²SCAN_eV": 0.37, "a_lower_form_one_hop_away": {"hop": "the vacancy moves", "barrier_in_r²SCAN_eV": 0.25, "formation_energy_eV": {"r²SCAN": 3.2, "HSE06": 3.33, "DD-PBE0": 4.17, "HISS": 4.42}}}, {"charge": "+1", "starting_structures": "7, of which 5 gave electrons to the conduction band", "trapped_electrons": {"of_the_highest_filled_level": "Zn with 2 O has 25% (and gains 0.36 e), Zn with 3 O has 20% (and gains 0.26 e)", "closest_of_those_metals": "Zn–Zn at 2.60 Å, against 2.85 in the perfect film"}, "film's_change": {"furthest_move": "Zn by 0.72 Å", "move_over_0.5_Å": "1 Zn", "bonds_made": "1 Zn–O"}, "trapped_electrons'_Kohn–Sham_level_eV": {"r²SCAN": -0.75, "HSE06": -1.31, "DD-PBE0": -2.17, "HISS": -1.91, "HSE06, relaxed": -1.21}, "formation_energy_eV": {"r²SCAN": 4.28, "HSE06": 4.26, "DD-PBE0": 4.68, "HISS": 4.87, "HSE06, relaxed": 4.28}, "of_which_the_images'_correction_in_r²SCAN_eV": 0.1}, {"charge": "0", "starting_structures": "34, of which 4 gave electrons to the conduction band", "trapped_electrons": {"of_the_highest_filled_level": "Zn with 2 O has 15% (and gains 0.51 e), Zn with 3 O has 12% (and gains 0.36 e), Zn with 3 O has 12% (and gains 0.34 e)", "closest_of_those_metals": "Zn–Zn at 2.46 Å, against 2.85 in the perfect film"}, "film's_change": {"furthest_move": "Zn by 0.37 Å"}, "atoms_within_3.5_Å_xyz": "Zn 0.43 -0.50 -1.44; Zn -0.56 1.53 0.23; Zn -1.72 -0.85 -0.30; In 2.25 -0.38 1.13; O 2.21 -1.07 -1.00; O -0.04 2.25 1.99; O -0.57 2.79 -1.37; O -2.89 -0.80 1.25; O -2.53 2.01 0.50; O -2.63 -0.14 -1.96; O 2.67 1.61 1.11; O -1.77 -2.76 -0.80; O 1.51 -0.19 3.12; O -0.05 -1.19 -3.28", "trapped_electrons'_Kohn–Sham_level_eV": {"r²SCAN": -1.08, "HSE06": -1.75, "DD-PBE0": -2.61, "HISS": -2.36, "HSE06, relaxed": -1.67}, "formation_energy_eV": {"r²SCAN": 3.91, "HSE06": 3.73, "DD-PBE0": 3.78, "HISS": 4.14, "HSE06, relaxed": 3.72}}], "level_(+2/0)_from_the_conduction_edge_eV": {"r²SCAN": 0.19, "HSE06": 0.07, "DD-PBE0": -0.3, "HISS": -0.14}, "that_level_with_the_lower_forms_one_hop_away_eV": {"r²SCAN": 0.35, "HSE06": 0.2, "DD-PBE0": -0.19, "HISS": -0.14}, "stable_charge_at_the_conduction_edge,_before_any_hop": {"r²SCAN": "+2", "HSE06": "+2", "DD-PBE0": "0", "HISS": "0"}, "those_methods_agree_on_it": false, "levels_with_every_charge_at_the_chosen_site_eV": {"(+2/+1)": {"r²SCAN": 0.74, "HSE06": 0.67, "DD-PBE0": 0.3, "HISS": 0.44}, "(+1/0)": {"r²SCAN": -0.37, "HSE06": -0.53, "DD-PBE0": -0.9, "HISS": -0.73, "HSE06, relaxed": -0.56}}, "correlation_energy_U_there,_the_second_electron's_level_less_the_first's_eV": {"r²SCAN": -1.11, "HSE06": -1.2, "DD-PBE0": -1.19, "HISS": -1.17}, "notes": ["Adding this defect and undoing it lowered the cell by 0.18 eV in r²SCAN, so the search began again from the lower cell, in which the chosen O may have moved, and all values are counted from that.", "At charge +2, relaxing in HSE06 led to another structure, with a move of 0.6 Å, so that has no value.", "At charge +2, the film doesn't go back once the defect is undone, but in r²SCAN stays 0.11 eV over where it began."], "note_on_the_runs": "A run of rough relaxations has up to four, with the time of all and the steps of the longest.", "run_times": ["rough r²SCAN relaxations of a search, in our DFT code, 99 runs (153 to 154 atoms): 66 to 2,395 s each on 4 vCPUs (AMD EPYC, AMD EPYC 9755, Intel Xeon).", "relaxations with a learned potential, and not DFT, 6 runs (153 atoms): 3 to 9 s each on one shared H100.", "r²SCAN relaxation and single point, in our DFT code, 7 runs (153 to 154 atoms): 188 to 418 s each on 8 vCPUs (AMD EPYC, AMD EPYC 9755, Intel Xeon).", "single points in HSE06, DD-PBE0, HISS, with the search for lower states, in our DFT code, 4 runs (153 to 154 atoms): 35 to 164 s each on one H100.", "HSE06 relaxation and single point, in our DFT code, 4 runs (153 to 154 atoms): 19 to 57 s each on one H100.", "the molecule O₂ in each method, in our DFT code (2 atoms): 195 s on 8 vCPUs (AMD EPYC).", "r²SCAN force constants by finite differences, in our DFT code (154 atoms): 553 s on 8 vCPUs (Intel Xeon).", "single points in r²SCAN, HSE06, DD-PBE0, HISS, with the search for lower states, in our DFT code (154 atoms): 121 s on one H100.", "single points in HSE06, with the search for lower states, in our DFT code (154 atoms): 33 s on one H100."]}